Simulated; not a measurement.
{"formula": "In2S3", "space_group": "Fddd", "property": "refractive index and optical absorption", "method": {"name": "r²SCAN by independent particles, moved to HSE06's gap, without excitons, local fields, phonons or spin–orbit coupling", "program": "dft", "known_error": "In our tests on 54 crystals with direct gaps over 1.2 eV, it missed the refractive index measured below the gap by 3% on average, while Abbe numbers were about a quarter too high, and absorption near the edge was often only half the measured."}, "notes": ["The onsets share the error of HSE06's gap. In our tests on 150 semiconductors to which it gave 1 to 4 eV, HSE06 missed the measured gap by 0.3 eV on average, and was up to about 1 eV too narrow in ionic ones.", "Coordinates of k are in the reciprocal axes of the conventional cell.", "The remaining notes are on the crystal's structure and ground state.", "The gap in r²SCAN is typically 20 to 30% too narrow, by our tests."], "caution": "Some of these results are doubtful; see the notes after them.", "structure": {"origin_choice": 2, "cell": {"a": 7.536, "b": 10.772, "c": 22.737}, "sites": [["In", "16g", 0.125, 0.125, 0.0464], ["In", "16g", 0.125, 0.125, 0.3747], ["S", "16e", 0.3744, 0.125, 0.125], ["S", "32h", 0.1191, 0.3634, 0.2052]], "relaxed_in": "r²SCAN", "starting_structure": "a calculated one from the Open Quantum Materials Database"}, "values": {"refractive_index_at_long_wavelengths": 2.64, "electronic_permittivity": 6.99, "refractive_index_at_589_nm": 2.97, "refractive_index_at_589_nm_by_polarisation": {"along a": 3.04, "along b": 2.92, "along c": 2.94}, "birefringence_at_long_wavelengths": 0.024, "birefringence_at_589_nm": 0.125, "abbe_number": null, "onset_of_direct_absorption_at_1_per_μm_eV": 2.1, "onset_above_band_gap_eV": 0.25, "onset_of_direct_absorption_at_10_per_μm_eV": 2.9, "direct_absorption_at_589_nm_per_μm": 1.2, "efficiency_of_an_ideal_solar_cell_0.5_μm_thick_by_direct_absorption_percent": 18.1}, "measured": ["Measured on In2S3 (I41/amd): electronic permittivity 6.5.", "Measured on In2S3 (β, I41/amd): electronic permittivity 6.5 (300 K, n-type).", "Measured on In2S3 (γ, P-3m1): refractive index 3.06 (300 K, As-doped).", "Measured on In2S3 (γ, P-3m1): refractive index 2.84 (300 K, Sb-doped)."], "ground_state": {"method": "r²SCAN", "program": "dft", "energy_above_hull_meV_per_atom": 34, "magnetic_order": "none"}, "notes_on_the_results": {"notes": ["Every transition is moved up by 0.47 eV, which makes the least direct gap 1.94 eV, as in HSE06. The band gap in HSE06 is 1.84 eV, and without phonons nothing is absorbed between the two.", "The transition across r²SCAN's least direct gap, at a point near k = (0.07, 1, 1), is weak: its Kane energy 2|p|²/m is 0.03 eV, as a mean over polarisations (0.00 along a, 0.05 along b and 0.05 along c). That is summed over the 2 transitions within about 0.03 eV of the lowest. The first transition at that point whose mean Kane energy is 1 eV or more lies 1.95 eV higher.", "Some polarisation reaches 1 per μm at 2.07 eV, and at 2.34 eV all of them do, a spread of 0.28 eV. By axis, it is first reached at 2.07 eV along a, 2.34 eV along b and 2.21 eV along c.", "Up to 9 eV, the mean ε₂, smoothed by 0.1 eV, has a peak of 10 at 6.5 eV.", "Light of 589 nm lies above the direct gap, so the index there is the real part of a complex one, which we haven't tested and which can change fast with the wavelength. The mean index rises by 0.2223 from 656 to 486 nm, for an Abbe number of 8.8, which doesn't count, since the crystal absorbs at or near those wavelengths.", "Sunlight (AM1.5G) offers 18.4 mA/cm² above the band gap of 1.84 eV, of which a film 500 nm thick on a mirror, with no reflection at its front, absorbs 12.8 by direct transitions. With only the radiative loss of a perfect absorber with that gap, a film's efficiency would be 18.1%.", "The remaining notes are on the crystal's structure and ground state.", "The crystal lies 34 meV per atom above another structure of this formula, a measured one (COD 4000813) in space group I4_1/amd."]}, "run_times": {"this_property": ["HSE06 single point with band energies (20 atoms, 32 k-points, bands at 5 k-points): 37 s on 16 vCPUs (AMD EPYC).", "r²SCAN single point with independent-particle optics (20 atoms, 48 k-points, 24-point k-mesh for the optics, 174 bands, k·p interpolation between the k-points): 89 s on 4 vCPUs (AMD EPYC).", "r²SCAN single point with independent-particle optics (20 atoms, 48 k-points, 1 k-point for the optics, 30 empty bands): 32 s on 4 vCPUs (AMD EPYC).", "Together these used 18 vCPU-minutes."]}}